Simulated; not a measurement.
{"formula": "Y2Cu3AlGe4", "space_group": "P-4m2", "property": "orbital make-up of the electronic states", "method": {"name": "r²SCAN, with Löwdin's projections of the states", "program": "our DFT code", "known_error": "In our tests on 61 crystals, our DFT code and VASP agreed within 0.05 eV on a centre and 1 point on a share nine times in ten, but another choice of orbitals often changes a share by 10 to 60% of itself, and typically moves a centre by 0.1 eV, or by 0.3 for an early metal's d and 0.7 for a metal's p."}, "notes": ["Our DFT code projects the states on free atoms' orbitals, made orthogonal by Löwdin's method, and our own script averages over energy, so counts and shares are approximate.", "A shell's centre is the mean energy of the middle 80% of its filled states, over all its element's atoms, and its marks are the means around their 10% and 90% points. Its count includes its share of the bonds, so a formally empty shell has one too.", "Energies are from the Fermi level, and states are counted down to −12 eV, or −17 for Y 4d, Al 3p, Ge 4s and Ge 4p. A shell may have gaps between its marks, so its centre is a mean and needn't be a level. Weight in a distant band can pull a mark far out, and the centre too.", "Densities of states are of both spins, and are converged to about 5%, except beside narrow peaks and in dips. Those at the Fermi level are averaged over about 0.1 eV, so beside a steep edge they take in its tail.", "The rest of the states lies in shells that aren't named, such as most elements' outer s, or in no orbital, as between the atoms. Most metals' empty p shells aren't projected on, so their neighbours' counts and shares take in part of that weight.", "The d shell of Y is wide enough to take in part of the neighbours' states, so its weight in the filled states and at the Fermi level can be too high."], "structure": {"cell": {"a": 4.076, "c": 10.403}, "sites": [["Y", "2g", 0, 0.5, 0.2588], ["Cu", "1a", 0, 0, 0], ["Cu", "2g", 0, 0.5, 0.6312], ["Al", "1b", 0.5, 0.5, 0], ["Ge", "1c", 0.5, 0.5, 0.5], ["Ge", "1d", 0, 0, 0.5], ["Ge", "2g", 0, 0.5, 0.8551]], "relaxed_in": "r²SCAN", "starting_structure": "a calculated one from the Alexandria database"}, "values": {"filled_shells": {"Y 4d": {"electrons_per_atom": 2.2, "centre_eV": -3.18, "lower_mark_eV": -8.5, "upper_mark_eV": -0.7}, "Cu 3d": {"electrons_per_atom": 9.7, "centre_eV": -4.03, "lower_mark_eV": -5.0, "upper_mark_eV": -2.8}, "Al 3p": {"electrons_per_atom": 2.1, "centre_eV": -5.3, "lower_mark_eV": -10.3, "upper_mark_eV": -1.9}, "Ge 4s": {"electrons_per_atom": 1.4, "centre_eV": -9.4, "lower_mark_eV": -11.8, "upper_mark_eV": -3.5}, "Ge 4p": {"electrons_per_atom": 3.2, "centre_eV": -3.9, "lower_mark_eV": -7.3, "upper_mark_eV": -1.1}}, "states_at_the_fermi_level_per_eV_per_atom": 0.11, "mean_states_per_eV_per_atom_in_ranges_from_the_fermi_level": {"−1.5 to 0 eV": 0.28, "−0.3 to 0 eV": 0.16, "0 to 0.3 eV": 0.16, "0 to 1.5 eV": 0.41}, "shares_at_the_fermi_level_percent": {"Ge 4p": 38, "Y 4d": 33, "Cu 3d": 11, "Ge 4s": 7, "Al 3p": 3, "the rest": 7}, "states_at_the_fermi_level_per_eV_per_atom_of_its_element": {"Y 4d": 0.19, "Cu 3d": 0.043, "Al 3p": 0.034, "Ge 4s": 0.02, "Ge 4p": 0.11}}, "ground_state": {"method": "r²SCAN", "program": "our DFT code", "energy_above_hull_meV_per_atom": 47, "magnetic_order": "none"}, "notes_on_the_results": {"notes": ["Within 1.5 eV of the Fermi level the density of states, per eV and atom and averaged over about 0.1 eV, is highest (0.69) at +1.30 eV. Within 1.5 eV of the Fermi level it is lowest (0.079) at −0.05 eV."]}, "run_times": {"this_property": ["Our DFT code, r²SCAN single point with density of states (10 atoms, 324 k-points, 1,792-point k-mesh for the density of states): 30 s on 16 vCPUs (AMD EPYC)."]}}